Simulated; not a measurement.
{"formula": "Sr2Pd4CuGe3", "space_group": "P-4m2", "property": "orbital make-up of the electronic states", "method": {"name": "r²SCAN, with Löwdin's projections of the states", "program": "our DFT code", "known_error": "In our tests on 61 crystals, our DFT code and VASP agreed within 0.05 eV on a centre and 1 point on a share nine times in ten, but another choice of orbitals often changes a share by 10 to 60% of itself, and typically moves a centre by 0.1 eV, or by 0.3 for an early metal's d and 0.7 for a metal's p."}, "notes": ["Our DFT code projects the states on free atoms' orbitals, made orthogonal by Löwdin's method, and our own script averages over energy, so counts and shares are approximate.", "A shell's centre is the mean energy of the middle 80% of its filled states, over all its element's atoms, and its marks are the means around their 10% and 90% points. Its count includes its share of the bonds, so a formally empty shell has one too.", "Energies are from the Fermi level, and states are counted down to −12 eV, or −17 for Ge 4s and Ge 4p. A shell may have gaps between its marks, so its centre is a mean and needn't be a level. Weight in a distant band can pull a mark far out, and the centre too.", "Densities of states are of both spins, and are converged to about 5%, except beside narrow peaks and in dips. Those at the Fermi level are averaged over about 0.1 eV, so beside a steep edge they take in its tail.", "The rest of the states lies in shells that aren't named, such as most elements' outer s, or in no orbital, as between the atoms. Most metals' empty p shells aren't projected on, so their neighbours' counts and shares take in part of that weight.", "The empty d shell of Sr is projected on for the shares, and not for the counts.", "The d shell of Sr is wide enough to take in part of the neighbours' states, so its weight at the Fermi level can be too high."], "structure": {"cell": {"a": 4.377, "c": 10.137}, "sites": [["Sr", "2g", 0, 0.5, 0.2561], ["Pd", "1a", 0, 0, 0], ["Pd", "1b", 0.5, 0.5, 0], ["Pd", "2g", 0, 0.5, 0.6272], ["Cu", "1c", 0.5, 0.5, 0.5], ["Ge", "1d", 0, 0, 0.5], ["Ge", "2g", 0, 0.5, 0.8752]], "relaxed_in": "r²SCAN", "starting_structure": "a calculated one from the Alexandria database"}, "values": {"filled_shells": {"Pd 4d": {"electrons_per_atom": 9.4, "centre_eV": -3.44, "lower_mark_eV": -4.8, "upper_mark_eV": -1.8}, "Cu 3d": {"electrons_per_atom": 9.8, "centre_eV": -2.45, "lower_mark_eV": -3.8, "upper_mark_eV": -1.5}, "Ge 4s": {"electrons_per_atom": 1.6, "centre_eV": -8.77, "lower_mark_eV": -9.8, "upper_mark_eV": -2.7}, "Ge 4p": {"electrons_per_atom": 3.1, "centre_eV": -3.01, "lower_mark_eV": -5.1, "upper_mark_eV": -0.4}}, "states_at_the_fermi_level_per_eV_per_atom": 0.47, "mean_states_per_eV_per_atom_in_ranges_from_the_fermi_level": {"−1.5 to 0 eV": 0.52, "−0.3 to 0 eV": 0.51, "0 to 0.3 eV": 0.49, "0 to 1.5 eV": 0.4}, "shares_at_the_fermi_level_percent": {"Ge 4p": 41, "Pd 4d": 25, "Sr 4d": 17, "Ge 4s": 3, "Cu 3d": 3, "the rest": 11}, "states_at_the_fermi_level_per_eV_per_atom_of_its_element": {"Sr 4d": 0.41, "Pd 4d": 0.29, "Cu 3d": 0.13, "Ge 4s": 0.045, "Ge 4p": 0.65}}, "ground_state": {"method": "r²SCAN", "program": "our DFT code", "energy_above_hull_meV_per_atom": 18, "magnetic_order": "none"}, "notes_on_the_results": {"notes": ["Within 1.5 eV of the Fermi level the density of states, per eV and atom and averaged over about 0.1 eV, is highest (0.84) at the lower end of that range. Within 1.5 eV of the Fermi level it is lowest (0.33) at +1.20 eV."]}, "run_times": {"this_property": ["Our DFT code, r²SCAN single point with density of states, 2 runs (10 atoms, 256 k-points, 1,575-point k-mesh for the density of states): 34 to 37 s each on 16 vCPUs (AMD EPYC).", "Of these, the runs added for the analysis of the shells (methods run: r²SCAN) used 9.1 vCPU-minutes.", "Of these, the runs added for the analysis of the Fermi level (methods run: r²SCAN) used 9.9 vCPU-minutes.", "A calculation may also rest on runs that weren't added for it."]}}